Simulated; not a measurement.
{"property": "binding energies and charge levels of a defect pair", "host": "wurtzite ZnO", "formula": "ZnO", "space_group": "P6_3mc", "defect": "Cl on a site of O next to Ga on a site of Zn", "symbol": "Cl_O–Ga_Zn", "method": "The defects' values and the gaps are calculated by DFT, and not measured. The main ones are the hybrid HSE06's, with PBE0's and r²SCAN's beside them where those were obtained. The program is the DFT code, a plane-wave PAW code, at 420 eV, with one mean-value k-point in each supercell. In every functional the cell is held at r²SCAN's lattice, and the host's sites and the distances between them are r²SCAN's. At each charge r²SCAN relaxed many starts in the small cell (sites, bonds made or broken, spins and random moves), and the best of those in the main cell. HSE06 then relaxed the best few at the charges that might be stable, with further starts where a carrier might settle on one atom. PBE0, whose gap is wider, relaxed HSE06's lowest states again. Charged cells have Kumagai and Oba's correction (Phys. Rev. B 89, 195205), by our own code, with the static permittivity. Band edges are the perfect crystal's in the same functional, a hybrid's from a coarse mesh plus r²SCAN's change to a fine one, and they aren't shifted to the measured gap. As a check of the size, r²SCAN's lowest structures were relaxed again in the large cell. There is no spin–orbit coupling, dispersion term or vibrational energy. Each run's spin is collinear and fixed. Open shells with no net spin were tried only on dangling bonds in a covalent crystal, or where some moments had turned over by themselves. Holes on separate anions were mostly tried only with parallel spins, so their net spin is undecided.", "known_error": "Against 60 measured levels of pairs, most of them in Si and none a deep one in an oxide, this method's HSE06 missed by 0.09 eV on average and by at most 0.42, so close levels or spins may be in the wrong order, and 14 of the 60 came out metastable or at or beyond a band's edge. Against 18 measured binding energies HSE06 missed by 0.21 eV on average and by at most 0.74, nearly always binding too strongly. Other functionals' values weren't checked against measurements. Levels in wide-gap oxides and nitrides are probably less sure, since they move with the share of exact exchange. The large cell moved about 95% of r²SCAN's levels and bindings by 0.09 eV or less, though it tends to move a layered host's further. Searching 61 defects again, with three times the random moves, found a lower state in HSE06 for 5 of them, by 0.2 to 0.5 eV, and at 7 of 183 stable charges.", "definitions": "The two parts are nearest neighbours of their kinds of site, and an interstitial lies beside its partner or on an atom beside it. A binding energy is the separate parts' energy less the pair's, so it's positive where they attract. At a fixed charge the parts share it in the cheapest way that their counted states allow, which may leave a hole (h⁺) or an electron (e⁻) to the crystal. At a given Fermi level each has its own stable charge, and electrons come and go at that level. A neutral defect is the lowest of its neutral state and its charged ones with their carriers given to the crystal, at the band's edge or self-trapped. Each charge has the lowest sites, shape and spin that were found for it, so a level may join states on unlike sites. Levels are thermodynamic. Stable charges, structures and unlabelled values are HSE06's. A level at or just beyond an edge is of a localised state, and may lie inside the real gap, above all where HSE06's is too narrow. Another functional's values are for the same charges, from its own valence band, and may lie outside its own gap. They're left out where no such state was obtained in it, or its lowest isn't counted. A state isn't counted if a carrier has over 30% of its weight spread on the far half of the atoms, so shallow, hydrogen-like levels are missing, and such a donor or acceptor shows as charged across the gap. Nor is one in which the host breaks down at an extreme charge, by joining its anions with more holes than the parts bring or by further atoms leaving their sites, though most that have a milder charge's shape do count, as do most pairs with v_O at +2. Such states weren't searched in full. A state's energy is its cell's less the perfect cell's, with its electrons exchanged at the valence band's top and no reservoir for its atoms. Its nearest atoms are in Å from its middle. An atom's moment is the spin in its share of the cell, which can be a neighbour's dangling bond's. A small v is a vacancy.", "notes_with_values_in_HSE06_unless_they_name_another_method": [], "band_gap_eV": {"HSE06": 2.53, "PBE0": 3.21, "r2SCAN": 1.24}, "binding_energies": {"at_fixed_charge": [{"reaction": "Cl_O(+1) + Ga_Zn(+1) → Cl_O–Ga_Zn(+2)", "binding_eV": {"HSE06": -0.89, "PBE0": -0.89, "r2SCAN": -0.89, "r2SCAN_in_the_large_cell": -0.88}}], "by_fermi_level_in_HSE06": [{"fermi_level": "the valence band's top", "reaction": "Cl_O(+1) + Ga_Zn(+1) → Cl_O–Ga_Zn(+2)", "binding_eV": {"HSE06": -0.89}}, {"fermi_level": "mid-gap", "reaction": "Cl_O(+1) + Ga_Zn(+1) → Cl_O–Ga_Zn(+2)", "binding_eV": {"HSE06": -0.89}}, {"fermi_level": "the conduction band's bottom", "reaction": "Cl_O(+1) + Ga_Zn(+1) → Cl_O–Ga_Zn(+2)", "binding_eV": {"HSE06": -0.89}}], "between_neutral_defects_in_HSE06": {"binding_eV": {"HSE06": -0.89}, "with_their_carriers_in_the_crystal": ["Cl_O–Ga_Zn(+2)", "Cl_O(+1)", "Ga_Zn(+1)"]}, "further_apart_in_r2SCAN": {"charge": 2, "about": "Some pairings beyond nearest neighbours, on the nearest pair's kinds of site, each relaxed once at its spin, with no search. A negative energy means that it's bound more strongly.", "pairings": [{"sites_apart_Å": 3.23, "energy_above_the_nearest_pair_eV": {"r2SCAN": -0.42}}, {"sites_apart_Å": 3.79, "energy_above_the_nearest_pair_eV": {"r2SCAN": -0.52}}, {"sites_apart_Å": 3.79, "energy_above_the_nearest_pair_eV": {"r2SCAN": -0.51}}, {"sites_apart_Å": 4.57, "energy_above_the_nearest_pair_eV": {"r2SCAN": -0.57}}, {"sites_apart_Å": 4.57, "energy_above_the_nearest_pair_eV": {"r2SCAN": -0.56}}]}}, "stable_charges_in_HSE06": [2], "charge_transition_levels": [], "parts_alone": {"Cl_O": {"stable_charges_in_HSE06": [1], "charge_transition_levels": []}, "Ga_Zn": {"stable_charges_in_HSE06": [1], "charge_transition_levels": []}}, "states": [{"method": "HSE06", "charge": 2, "stable_for_fermi_levels_eV": [0.0, 2.53], "net_spin_μB": 0, "structure": "One Ga lies 0.79 Å from a 4-fold site of Zn, with 4 O at 1.84 to 2.13 Å and 1 Cl at 2.58 Å. One Cl lies on a 4-fold site of O, with 3 Zn at 2.39 Å and 1 Ga at 2.58 Å. Those two atoms are 2.58 Å apart.", "energy_eV": {"HSE06": -982.567}, "of_which_Kumagai_Oba_correction_eV": 0.869, "nearest_atoms": ["Ga 0.00 0.00 -1.29", "Cl 0.00 0.00 1.29", "O 0.00 -1.84 -1.21", "O 1.59 0.92 -1.21", "O -1.59 0.92 -1.21", "O 0.00 0.00 -3.42", "Zn 0.00 -2.20 2.22", "Zn 1.89 1.10 2.24", "Zn -1.89 1.10 2.24"], "next_state_found": {"method": "HSE06", "higher_by_eV": {"HSE06": 0.12}, "net_spin_μB": 0, "structure": "One Ga lies 0.33 Å from a 4-fold site of Zn, with 3 O at 1.82 to 1.83 Å and 1 Cl at 2.30 Å. One Cl lies on a 4-fold site of O, with 1 Ga at 2.30 Å and 3 Zn at 2.43 to 2.48 Å. Those two atoms are 2.30 Å apart."}}], "search": {"charges_tried": [0, 1, 2, 3, 4], "r2SCAN_relaxations_in_the_small_cell": 188, "r2SCAN_relaxations_in_the_main_cell": 7, "HSE06_relaxations": 2}, "host_crystal": {"lattice": "relaxed in r²SCAN", "primitive_cell_Å": ["3.2351 0.0000 0.0000", "-1.6176 2.8017 0.0000", "0.0000 0.0000 5.2112"], "atoms_Å": ["Zn 0.0000 1.8678 5.2096", "Zn 1.6176 0.9339 2.6040", "O 0.0000 1.8678 1.9767", "O 1.6176 0.9339 4.5823"], "static_permittivity_in_r2SCAN_xx_yy_zz": [8.8, 8.8, 9.7], "supercells": {"small": {"atoms": 72, "nearest_image_Å": 10}, "main": {"atoms": 140, "nearest_image_Å": 12.4, "matrix": [[2, 4, -1], [1, -3, -1], [-4, -3, -1]], "k_point": [0.23, -0.23, 0.25]}, "large": {"atoms": 280, "nearest_image_Å": 16}}}, "run_times": ["search of many r²SCAN relaxations, four at a time, in the small cell, 9 runs (72 atoms): 287 to 1,700 s each on 16 vCPUs (AMD EPYC).", "r²SCAN relaxation, in the main cell, 15 runs: 40 to 171 s each on 8 vCPUs (AMD EPYC, Intel Xeon).", "HSE06 band edges, in the primitive cell (4 atoms): 8 s on 32 vCPUs (AMD EPYC).", "r²SCAN band edges, in the primitive cell, 2 runs (4 atoms): 5 to 10 s each on 32 vCPUs (AMD EPYC).", "HSE06 relaxation, in the main cell, 3 runs: 5 to 7 s each on one H100.", "r²SCAN relaxation, in the large cell: 57 s on 32 vCPUs (AMD EPYC).", "r²SCAN relaxation, in the large cell: 6 s on one H100.", "PBE0 relaxation, in the main cell, 2 runs: 5 to 6 s each on one H100.", "PBE0 band edges, in the primitive cell (4 atoms): 7 s on 32 vCPUs (AMD EPYC)."]}